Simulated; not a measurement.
{"formula": "HfAl2", "space_group": "P6_3/mmc", "property": "relaxed structure and ground state", "method": {"name": "vdW-DF-cx", "program": "VASP 6.6.1", "in_general": "The crystal is relaxed with density functional theory in VASP, a plane-wave PAW code, using vdW-DF-cx, a nonlocal van der Waals functional, with spin. DFT starts from a learned potential's guess (PET-MAD or PET-OMat) where that lies near the starting structure, and from the starting structure too where the guess goes far. A few collinear magnetic orders are tried wherever a moment survives, and the relaxation keeps the starting symmetry unless such an order lowers it. All this is at 0 K, for perfectly ordered crystals, without zero-point energy, spin–orbit coupling or a Hubbard U. VASP gives the energies, forces and stresses, and our own optimiser moves the atoms and the cell, with the stress corrected for the finite cutoff."}, "values": {"volume_Å3_per_atom": 17.03, "density_g_per_cm3": 7.56, "formation_energy_eV_per_atom": -0.443, "band_gap_eV": 0.0, "magnetic_order": "none"}, "structure": {"cell": {"a": 5.223, "c": 8.647}, "sites": [["Hf", "4f", "1/3", "2/3", 0.0642], ["Al", "2a", 0, 0, 0], ["Al", "6h", 0.8291, 0.6582, 0.25]], "relaxed_in": "vdW-DF-cx", "starting_structure": "a calculated one from the Materials Project", "before_relaxation": {"space_group": "P6_3/mmc", "cell": {"a": 5.221, "c": 8.656}, "sites": [["Hf", "4f", "1/3", "2/3", 0.0648], ["Al", "2a", 0, 0, 0], ["Al", "6h", 0.8293, 0.6586, 0.25]]}}, "notes_on_the_results": {"notes": ["Relaxed HfAl₂: space group P6_3/mmc, 12 atoms in the primitive cell, 17.03 Å³ per atom, 7.56 g/cm³", "Neighbours: Hf has 12 Al (9 at 3.07 and 3 at 3.09 Å) and 4 Hf at 3.21 Å. Al1 has 6 Al at 2.66 Å and 6 Hf at 3.07 Å [icosahedron]. Al2 has 6 Al (2 at 2.55, 2 at 2.66 and 2 at 2.68 Å) and 6 Hf (4 at 3.07 and 2 at 3.09 Å) [icosahedron].", "Formation energy: −0.443 eV per atom, from hcp Hf (space group P6_3/mmc) and fcc Al (space group Fm-3m).", "Magnetism: no moments. No lower state came from starting with parallel spins.", "Band gap (vdW-DF-cx): none, so it is a metal. The density of states at the Fermi level, averaged over about 0.1 eV, is 0.33 per eV per atom."]}, "run_times": {"this_calculation": ["VASP, vdW-DF-cx single point, 4 runs (12 atoms): from 49 s (144 k-points, light settings) to 81 s (144 k-points, spin-polarised, light settings) on 16 vCPUs, summing to 4.3 min.", "The learned potential PET-OMat, finite-difference Hessian to precondition DFT's relaxation, 2 runs (12 atoms): 10 to 11 s each on 4 vCPUs (AMD EPYC).", "VASP, vdW-DF-cx relaxation, 2 runs (12 atoms): 2.3 min (320 k-points, 3 steps) and 3.5 min (144 k-points, 4 steps) on 16 vCPUs.", "VASP, vdW-DF-cx single point with band energies (12 atoms, 320 k-points, bands at 292 k-points): 3.5 min on 16 vCPUs (Intel Xeon).", "Together these used 3.7 vCPU-hours."]}}